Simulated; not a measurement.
{"formula": "MgZnSnSe4", "space_group": "I-4", "property": "phonon spectrum", "method": {"name": "harmonic phonons by finite displacements in r²SCAN+rVV10", "program": "The DFT code for the forces and phonopy 4.13 for the interpolation, with our own scripts for the force constants and sums", "known_error": "In our tests of r²SCAN on insulators without moments, the highest optical frequency at Γ, without any longitudinal shift, was typically 1.3% from the measured one (91 crystals) and the entropy at 298 K 1.2% (62), with nine in ten within about 6 and 4%, but one soft polar mode was 30% too low."}, "notes": ["The force constants are from frozen waves at 4 distinct wavevectors, on a superlattice that is at least 11 Å across.", "The LO–TO splitting is from Born charges and ε∞ found by perturbation theory with r²SCAN.", "The optical frequencies at Γ are without the shift of the longitudinal modes.", "The sums over the modes are given whether or not the crystal survives to each temperature, and leave out anharmonicity and thermal expansion.", "An instability between the calculated wavevectors could be missed, as could a weak one to a uniform strain.", "The Debye temperature is that of a Debye spectrum with the same mean frequency, and can lie far from the usual one, which rests on the sound waves.", "The dispersion's lines are in the reciprocal axes of the conventional cell, and run from Γ up to the wave that doubles the primitive cell. A point with * is interpolated, which is least sure for the lowest branches, and can make a real mode imaginary. At ζ = 0 the longitudinal modes have their shift for that direction.", "Wavevectors q are in the reciprocal axes of the conventional cell.", "The values leave out spin–orbit coupling.", "The remaining notes are on the crystal's structure and ground state.", "The gap in r²SCAN+rVV10 is typically 20 to 30% too narrow, by our tests.", "With spin–orbit coupling a gap in r²SCAN+rVV10 is usually too narrow, so it needn't be nearer the real one than the gap without."], "values": {"has_imaginary_modes": false, "highest_frequency_cm-1": 316, "optical_frequencies_at_gamma_cm-1": [69, 69, 88, 99, 99, 103, 127, 174, 182, 198, 205, 205, 229, 229, 243, 266, 266, 300], "highest_longitudinal_frequency_at_gamma_cm-1": 316, "frequencies_at_zone_boundary_cm-1": {"q = (1/2, 1/2, 0)": [41, 45, 49, 53, 66, 69, 84, 100, 109, 156, 166, 187, 190, 207, 213, 229, 234, 247, 268, 274, 302], "q = (1/2, 0, 1/2)": [42, 56, 63, 70, 77, 81, 92, 101, 108, 132, 155, 179, 187, 212, 215, 234, 237, 243, 273, 283, 289], "q = (0, 0, 1)": [54, 54, 61, 61, 71, 79, 85, 87, 87, 135, 161, 195, 201, 208, 208, 230, 230, 248, 273, 273, 313]}, "dispersion_cm-1": {"(ζ, 0, 0)": {"ζ = 0": [0, 0, 0, 69, 71, 88, 99, 100, 103, 127, 174, 182, 198, 205, 212, 229, 236, 243, 266, 293, 300], "ζ = 1/4*": [31, 35, 44, 70, 76, 81, 90, 101, 107, 127, 167, 180, 193, 210, 214, 231, 238, 240, 268, 291, 294], "ζ = 1/2*": [48, 51, 59, 67, 76, 83, 96, 100, 106, 132, 155, 178, 187, 212, 215, 234, 239, 241, 272, 286, 287], "ζ = 3/4*": [52, 56, 62, 68, 74, 78, 90, 93, 96, 136, 157, 186, 192, 211, 212, 232, 236, 245, 272, 278, 301], "ζ = 1": [54, 54, 61, 61, 71, 79, 85, 87, 87, 135, 161, 195, 201, 208, 208, 230, 230, 248, 273, 273, 313]}, "(ζ, ζ, 0)": {"ζ = 0": [0, 0, 0, 69, 71, 88, 99, 100, 103, 127, 174, 182, 198, 205, 212, 229, 236, 243, 266, 293, 300], "ζ = 1/8*": [17, 26, 37, 70, 74, 83, 92, 101, 106, 128, 170, 181, 195, 207, 214, 230, 237, 242, 266, 292, 297], "ζ = 1/4*": [31, 48, 58, 68, 71, 78, 80, 102, 108, 133, 166, 181, 191, 209, 215, 231, 239, 241, 269, 287, 294], "ζ = 3/8*": [40, 52, 55, 60, 68, 71, 77, 103, 107, 146, 168, 184, 190, 208, 213, 230, 236, 245, 270, 277, 298], "ζ = 1/2": [41, 45, 49, 53, 66, 69, 84, 100, 109, 156, 166, 187, 190, 207, 213, 229, 234, 247, 268, 274, 302]}, "(0, 0, ζ)": {"ζ = 0": [0, 0, 0, 69, 69, 91, 99, 99, 106, 127, 174, 192, 198, 205, 205, 229, 229, 250, 266, 266, 316], "ζ = 1/4*": [17, 17, 27, 70, 70, 88, 96, 96, 103, 129, 173, 192, 199, 206, 206, 229, 229, 250, 266, 266, 315], "ζ = 1/2*": [33, 33, 51, 69, 69, 82, 92, 92, 96, 131, 170, 192, 201, 207, 207, 230, 230, 249, 269, 269, 314], "ζ = 3/4*": [47, 47, 66, 66, 68, 76, 88, 88, 89, 134, 164, 194, 201, 208, 208, 230, 230, 248, 271, 271, 313], "ζ = 1": [54, 54, 61, 61, 71, 79, 85, 87, 87, 135, 161, 195, 201, 208, 208, 230, 230, 248, 273, 273, 313]}}, "density_of_states": {"bin_width_cm-1": 20, "percent_of_modes": [0, 2, 10, 15, 9, 6, 3, 3, 4, 9, 10, 10, 5, 7, 6, 1]}, "mean_frequency_cm-1": 158, "mean_frequency_by_element_cm-1": {"Mg": 245, "Zn": 142, "Sn": 146, "Se": 142}, "debye_temperature_of_the_mean_frequency_K": 302, "widest_gap_cm-1": 16, "branch_groups": [{"branches": 9, "range_cm-1": [0, 116], "kinetic_energy_percent": {"Se": 62, "Sn": 18, "Zn": 15}}, {"branches": 6, "range_cm-1": [127, 215], "kinetic_energy_percent": {"Se": 71, "Zn": 26}}, {"branches": 3, "range_cm-1": [229, 250], "kinetic_energy_percent": {"Se": 54, "Sn": 42}}, {"branches": 3, "range_cm-1": [266, 316], "kinetic_energy_percent": {"Mg": 79, "Se": 18}}], "zero_point_energy_meV_per_atom": 29.3, "vibrational_free_energy_meV_per_atom": {"50 K": 28, "100 K": 23, "200 K": 1, "298 K": -32, "600 K": -177, "1000 K": -428}, "vibrational_entropy_J_per_K_mol_atoms": {"50 K": 5.6, "100 K": 14.2, "200 K": 27.8, "298 K": 36.9, "600 K": 53.8, "1000 K": 66.4}, "isochoric_heat_capacity_J_per_K_mol_atoms": {"50 K": 8.9, "100 K": 16.4, "200 K": 22.0, "298 K": 23.5, "600 K": 24.6, "1000 K": 24.8}, "isochoric_specific_heat_at_298_K_J_per_g_K": 0.314, "mean_on_site_force_constant_N_per_m": {"Mg": 95, "Zn": 96, "Sn": 200, "Se": 119}, "rms_displacement_along_one_axis_at_298_K_Å": {"Mg": 0.124, "Zn": 0.127, "Sn": 0.105, "Se": 0.115}, "rms_displacement_along_one_axis_at_0_K_Å": {"Mg": 0.061, "Zn": 0.051, "Sn": 0.039, "Se": 0.046}, "rms_displacement_by_axis_at_298_K_Å": {"Mg": {"c": 0.133, "perpendicular to c": 0.119}, "Zn": {"c": 0.119, "perpendicular to c": 0.131}, "Sn": {"c": 0.106, "perpendicular to c": 0.105}, "Se": {"c": 0.111, "perpendicular to c": 0.117}}}, "structure": {"cell": {"a": 5.737, "c": 11.21}, "sites": [["Mg", "2a", 0, 0, 0], ["Zn", "2c", 0, 0.5, 0.25], ["Sn", "2b", 0, 0, 0.5], ["Se", "8g", 0.2352, 0.259, 0.6395]], "relaxed_in": "r²SCAN+rVV10", "starting_structure": "a calculated one from the Alexandria database"}, "ground_state": {"method": "r²SCAN+rVV10", "program": "dft", "energy_above_hull_meV_per_atom": 43, "magnetic_order": "none"}, "notes_on_the_results": {"notes": ["The zone's boundary is listed only where a wave doubles the cell. The softest mode there has 55% of its kinetic energy on Se, 23% on Zn and 19% on Sn. Zn moves furthest."]}, "run_times": {"this_property": ["r²SCAN+rVV10 single point, 13 runs (7 atoms, 128 k-points): 13 to 23 s each on 4 vCPUs (AMD EPYC), summing to 4.0 min.", "r²SCAN+rVV10 single point, 38 runs (14 atoms, 64 k-points): 10 to 16 s each on 16 vCPUs (AMD EPYC), summing to 8.7 min.", "r²SCAN DFPT permittivity and Born charges with their ground state (7 atoms, 75 k-points, 7×7×7 k-mesh for the density and further k-points of its own for the field's response): 43 s on 16 vCPUs (AMD EPYC).", "phonopy, phonon spectrum and thermal properties from given force constants (7 atoms): 2 s on 4 vCPUs (AMD EPYC).", "phonopy, phonon density of states from given force constants (7 atoms): 2 s on 4 vCPUs (AMD EPYC).", "phonopy, phonon dispersion from given force constants (7 atoms): 1 s on 4 vCPUs (AMD EPYC).", "Together these used 2.8 vCPU-hours."]}}